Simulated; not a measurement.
{"title": "The residual resistivity of amorphous Ni48Al12C40", "composition, at.%": {"Ni": 47.9, "Al": 12.1, "C": 40.0}, "series": ["The residual resistivity of amorphous Ni–Al–C with Ni:Al about 4:1", "The residual resistivity of amorphous Ni–Al–C with about 40 at.% C"], "method": "The Kubo–Greenwood formula, summed by our own script on the levels and velocities of plane-wave PAW DFT in VASP 6.6.1, in r²SCAN, PBEsol and LDA, all on structures that PBEsol relaxed at 520 eV on 2×2×2 k-points. Each method has one self-consistent run on each cell, on 8 other inequivalent k-points, at 400 eV, with a Gaussian smearing of 0.1 eV and the PBE PAW datasets C, Al and Ni. These cells have no spin, since PBEsol, begun with parallel moments, had kept none over 0.15 μB by the end of its relaxation, though its iterations can lose weak ones. A periodic cell conducts perfectly by itself, so each one's conductivity, as a mean over directions, was summed with an added scattering rate η of 0.1 to 0.5 eV (a Lorentzian's half width), and fitted to 1/(ρ + aη) + cη. The result is the cells' mean ρ, and the extrapolation is our own. The atoms are at rest, so it leaves out phonons, as well as grain boundaries, surfaces, spin–orbit coupling and localisation beyond the cell.", "structures found by": "Three glasses of 140 atoms in a cube were quenched on the learned potential PET-MAD-XS, which has no spin, with every mass set to 40 u. Each random packing was held at 4200 K for 4 ps, cooled to 1260 K at a fixed volume, in 20 ps, and then further at zero pressure. The learned potential PET-MAD relaxed its atoms, and PBEsol then relaxed those and its volume. That is a far faster quench than any real one, and a deposited film may be less dense, differently ordered, partly crystalline or of several phases.", "our tests": "We haven't tested the size of the glass's cell, or the speed of its quench.", "lab check": "This method missed its lab check on glasses. r²SCAN (or PBEsol, for one with moments) was off by a factor of 1.5 on average, where our limit for passing is 1.35, against the measured resistivities of 14 amorphous alloys of transition metals with Si, Al or N. It was too low for 12 of them, and sevenfold too low for the richest in Si. It also put two of Ti with Si in the wrong order, among three pairs that differ only in composition. All were of two elements, only one had N, and none had Cu, Ru, Rh, Ir, B, C, O or two transition metals.", "doubts": ["Some of these results are doubtful; see the notes after them."], "results": {"r²SCAN": {"the residual resistivity, in µΩ·cm": 237, "the same from each cell alone, µΩ·cm": [245, 252, 213], "the same from η of 0.2 to 0.6 eV, µΩ·cm": 234, "states at the Fermi level, per eV and atom": 0.38}, "PBEsol": {"the residual resistivity, in µΩ·cm": 230, "the same from each cell alone, µΩ·cm": [238, 245, 206], "the same from η of 0.2 to 0.6 eV, µΩ·cm": 228, "states at the Fermi level, per eV and atom": 0.41}, "LDA": {"the residual resistivity, in µΩ·cm": 230, "the same from each cell alone, µΩ·cm": [238, 245, 206], "the same from η of 0.2 to 0.6 eV, µΩ·cm": 227, "states at the Fermi level, per eV and atom": 0.41}}, "the methods' range, as % of their mean": 3, "each element's rough share of the states at the Fermi level within the atoms' spheres, in r²SCAN, %": {"Ni": 84, "Al": 2, "C": 14}, "the relaxed cells, in PBEsol": {"density, g/cm³": 6.08, "shortest and typical distance from an atom of the first element to the nearest of the second, Å": {"Al–Al": [2.68, 3.04], "Al–C": [1.95, 2.15], "Al–Ni": [2.31, 2.39], "C–C": [1.31, 1.38], "C–Ni": [1.79, 1.9], "Ni–Ni": [2.27, 2.43]}}, "the first cell": {"vectors, Å": [[11.146, 0.0, 0.0], [0.0, 11.146, 0.0], [0.0, 0.0, 11.146]], "atoms, Å": [["C", 2.6, 2.88, 5.82], ["C", 3.04, 4.41, 9.52], ["C", 1.59, 5.56, 3.47], ["C", 0.39, 0.84, 3.51], ["C", 5.89, 8.85, 3.64], ["C", 3.89, 8.96, 0.92], ["C", 11.06, 6.79, 10.08], ["C", 0.53, 5.85, 2.6], ["C", 6.63, 7.95, 9.11], ["C", 11.13, 0.11, 4.59], ["C", 1.01, 6.96, 7.17], ["C", 7.59, 3.35, 3.75], ["C", 8.74, 2.62, 9.56], ["C", 5.53, 8.71, 9.34], ["C", 8.54, 3.02, 2.83], ["C", 7.08, 9.86, 6.62], ["C", 9.6, 9.4, 3.28], ["C", 0.58, 9.25, 0.45], ["C", 2.55, 8.58, 3.4], ["C", 5.5, 3.15, 0.73], ["C", 8.97, 6.41, 5.25], ["C", 2.04, 2.27, 1.77], ["C", 9.89, 2.47, 8.84], ["C", 5.96, 5.25, 10.63], ["C", 5.06, 5.38, 3.46], ["C", 3.64, 1.54, 3.75], ["C", 9.04, 5.14, 0.51], ["C", 2.92, 2.06, 4.79], ["C", 7.98, 5.42, 7.69], ["C", 4.59, 7.83, 1.25], ["C", 5.74, 10.21, 3.66], ["C", 8.75, 9.88, 10.06], ["C", 5.1, 4.44, 0.26], ["C", 6.14, 0.66, 8.51], ["C", 2.49, 9.92, 3.44], ["C", 6.66, 2.49, 0.27], ["C", 9.86, 10.46, 9.5], ["C", 10.67, 6.81, 2.67], ["C", 4.92, 1.88, 3.22], ["C", 8.76, 6.52, 8.07], ["C", 8.47, 9.77, 6.71], ["C", 4.57, 5.54, 7.17], ["C", 3.61, 1.18, 10.44], ["C", 9.68, 0.81, 1.02], ["C", 2.23, 9.63, 8.42], ["C", 7.49, 8.85, 1.3], ["C", 1.59, 7.58, 6.08], ["C", 0.01, 4.36, 5.74], ["C", 7.59, 6.25, 5.07], ["C", 10.47, 3.27, 5.2], ["C", 1.99, 10.12, 7.14], ["C", 7.77, 7.55, 1.47], ["C", 2.0, 3.98, 8.72], ["C", 4.93, 0.43, 7.87], ["C", 5.83, 9.41, 6.33], ["C", 2.48, 3.57, 1.65], ["Al", 9.16, 0.73, 6.69], ["Al", 2.6, 6.93, 1.91], ["Al", 0.76, 3.63, 0.29], ["Al", 8.14, 3.46, 7.79], ["Al", 1.57, 1.17, 10.56], ["Al", 3.26, 6.68, 9.92], ["Al", 10.54, 9.42, 7.65], ["Al", 5.57, 3.62, 6.49], ["Al", 3.93, 10.82, 4.53], ["Al", 0.0, 6.44, 5.22], ["Al", 4.5, 2.35, 9.1], ["Al", 6.25, 0.37, 0.06], ["Al", 1.71, 1.78, 7.48], ["Al", 8.11, 0.88, 4.07], ["Al", 6.87, 6.61, 3.1], ["Al", 4.06, 1.79, 1.22], ["Al", 4.38, 7.97, 5.9], ["Ni", 0.88, 4.96, 7.42], ["Ni", 0.85, 3.85, 2.71], ["Ni", 8.45, 8.22, 8.84], ["Ni", 7.72, 10.74, 8.37], ["Ni", 7.0, 9.33, 10.54], ["Ni", 1.54, 7.87, 8.78], ["Ni", 6.97, 6.0, 9.22], ["Ni", 2.41, 7.04, 4.48], ["Ni", 5.48, 7.27, 10.75], ["Ni", 0.54, 11.01, 6.34], ["Ni", 9.03, 6.34, 1.99], ["Ni", 5.7, 9.5, 1.59], ["Ni", 2.18, 9.28, 5.45], ["Ni", 1.21, 7.55, 0.1], ["Ni", 3.75, 8.95, 9.28], ["Ni", 7.99, 3.84, 10.75], ["Ni", 1.75, 9.89, 10.25], ["Ni", 10.85, 10.83, 0.05], ["Ni", 1.18, 5.46, 9.84], ["Ni", 4.91, 5.93, 1.53], ["Ni", 6.22, 2.26, 4.55], ["Ni", 0.53, 2.97, 9.15], ["Ni", 9.35, 6.07, 10.07], ["Ni", 7.74, 9.63, 3.19], ["Ni", 5.44, 3.66, 2.67], ["Ni", 3.13, 4.72, 0.25], ["Ni", 9.01, 7.91, 6.45], ["Ni", 3.91, 10.67, 0.22], ["Ni", 9.86, 11.12, 2.72], ["Ni", 2.25, 0.59, 2.73], ["Ni", 1.87, 4.61, 5.11], ["Ni", 9.64, 10.1, 5.04], ["Ni", 10.53, 8.65, 10.13], ["Ni", 3.19, 0.22, 8.79], ["Ni", 0.27, 1.51, 1.65], ["Ni", 4.13, 1.61, 6.65], ["Ni", 3.26, 4.8, 2.98], ["Ni", 4.1, 10.19, 6.86], ["Ni", 6.17, 0.57, 2.61], ["Ni", 6.68, 7.97, 5.14], ["Ni", 9.63, 5.18, 6.59], ["Ni", 4.65, 7.42, 3.4], ["Ni", 4.81, 4.77, 8.96], ["Ni", 4.99, 7.12, 8.19], ["Ni", 7.33, 6.01, 0.52], ["Ni", 9.59, 7.69, 3.94], ["Ni", 6.42, 5.91, 6.64], ["Ni", 4.35, 5.51, 5.22], ["Ni", 10.09, 2.04, 10.82], ["Ni", 10.64, 8.57, 1.9], ["Ni", 0.96, 2.06, 5.06], ["Ni", 9.65, 3.75, 1.53], ["Ni", 10.58, 6.95, 8.19], ["Ni", 8.48, 10.43, 0.84], ["Ni", 8.54, 2.86, 5.45], ["Ni", 2.93, 6.48, 7.1], ["Ni", 6.16, 11.14, 5.35], ["Ni", 8.09, 1.75, 1.4], ["Ni", 10.48, 2.71, 7.05], ["Ni", 6.8, 1.65, 6.99], ["Ni", 2.07, 9.34, 1.57], ["Ni", 10.74, 0.68, 8.63], ["Ni", 6.6, 4.68, 4.53], ["Ni", 3.34, 3.97, 7.17], ["Ni", 10.94, 5.75, 0.75], ["Ni", 10.14, 2.34, 3.62], ["Ni", 6.93, 2.01, 9.49]]}, "notes_on_the_results": {"doubts": ["Up to 50 of a cell's light atoms ended within 1.6 Å of another, and so are bonded to each other.", "A relaxation stopped early, with forces of up to 0.22 eV/Å and pressures of up to 0.2 GPa."]}, "run_times": ["melting and quenching, on the learned potential PET-MAD-XS, 3 runs (140 atoms): 1,192 to 1,783 s each on 4 vCPUs (AMD EPYC).", "relaxations with the learned potential PET-MAD, and not DFT, 3 runs (140 atoms): 35 to 47 s each on 4 vCPUs (AMD EPYC).", "PBEsol test for moments, in VASP, 3 runs (140 atoms): 417 to 645 s each on 32 vCPUs (AMD EPYC, Intel Xeon).", "PBEsol relaxation, in VASP, 11 runs (140 atoms): 325 to 10,224 s each on 32 vCPUs (AMD EPYC, Intel Xeon).", "r²SCAN single point with optical matrix elements, in VASP, 3 runs (140 atoms): 685 to 1,299 s each on 32 vCPUs (AMD EPYC).", "PBEsol single point with optical matrix elements, in VASP, 3 runs (140 atoms): 635 to 953 s each on 32 vCPUs (AMD EPYC, Intel Xeon).", "LDA single point with optical matrix elements, in VASP, 3 runs (140 atoms): 614 to 798 s each on 32 vCPUs (AMD EPYC, Intel Xeon)."]}